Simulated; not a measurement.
{"formula": "Ba4IrPt", "space_group": "C2/c", "property": "Bader charges", "method": {"name": "r²SCAN+rVV10, with Bader's analysis of the density", "program": "our DFT code", "known_error": "In our tests on over 100 crystals, our DFT code's and VASP's mean charges of an element differed by 0.01 e in the median, and by about 0.3 e at most, in perchlorates, where our DFT code's match a calculation with all the electrons."}, "notes": ["Sites are numbered by element in the order of the structure's list, and are given only where an element's atoms differ by 0.05 e or more.", "A Bader charge is not an oxidation state: in a salt it's usually smaller, and in an alloy it also counts how the atoms share the space.", "Our own script averages the atoms' charges, and gives any maximum of the density on a bond between two like atoms of a non-metal or metalloid to those atoms.", "Electrons between the atoms, as in an electride, count as an atom's unless the density has a maximum there.", "The values leave out spin–orbit coupling."], "values": {"mean_charges_e": {"Ba": 0.89, "Ir": -1.92, "Pt": -1.66}, "charges_of_unlike_sites_e": {"Ba1": 0.72, "Ba2": 1.07}, "mean_basin_volumes_Å3": {"Ba": 41.3, "Ir": 43.8, "Pt": 43.3}}, "structure": {"cell": {"a": 9.113, "b": 17.813, "c": 7.703, "beta": 126.19}, "sites": [["Ba", "8f", 0.2411, 0.182, 0.249], ["Ba", "8f", 0.2438, 0.0489, 0.7423], ["Ir", "4e", 0, 0.0806, 0.25], ["Pt", "4e", 0, 0.574, 0.25]], "relaxed_in": "r²SCAN+rVV10", "starting_structure": "a calculated one from the Alexandria database"}, "ground_state": {"method": "r²SCAN+rVV10", "program": "our DFT code", "energy_above_hull_meV_per_atom": 84, "magnetic_order": "none"}, "run_times": {"this_property": ["Our DFT code, r²SCAN+rVV10 single point with Bader charges (12 atoms, 189 k-points): 33 s on 16 vCPUs (Intel Xeon)."]}}